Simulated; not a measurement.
{"material": "Hf₂Au on AlAs(001)", "family": "metallic compounds on III–V and II–VI semiconductors", "design": {"semiconductor": "AlAs", "face": "(001)", "contact": "Hf2Au"}, "name": "Hf₂Au on AlAs(001)", "semiconductor": "AlAs", "semiconductor_face": "(001)", "contact": "Hf2Au", "contact_structure": "relaxed from COD 1510176", "contact_space_group": "I4/mmm", "spin": "none, so any magnetic order is left out", "terminating_element": null, "segregated_element": null, "method": "Periodic cells of alternating semiconductor and contact, each with two interfaces and its own orientation of the contact, which takes the strain. The learned potential PET-MAD chose each cell's endings and arrangement. Our DFT code then relaxed all but the semiconductor's middle in r²SCAN (PAW, 480 eV). A barrier joins r²SCAN's Fermi level to the bulk's HSE06 band edges through the electrostatic potential in that middle, with spin–orbit coupling in the valence edge. It and the interface energy are means of the cell's two interfaces. The interface energy is against the bulk semiconductor and the strained contact, whose strain energy is the learned potential's, at the chemical potentials given, which are in the middle of any range that is left free, and against the pure element for any added atoms. That with no reservoir has each cell at the potentials that favour it least, of those that the two crystals allow. A relaxation has settled once its forces are under 0.12 eV/Å and the next step promises under 0.03 eV, or once they are under 0.35 eV/Å and two steps have gained under 0.03 eV.", "check_against_measurements": {"summary": "This method failed its comparison with measurements on such contacts. Against 47 published barriers of cleanly laid contacts on III–V crystals, nearly all pure metals and two on an antimony-covered face, it was 0.30 eV off (root mean square), and 0.19 eV too low on average. The difference between two contacts on one crystal was 0.22 eV off, which is worse than the 0.17 eV of predicting none, though the difference between two semiconductors under one metal did beat that. These compounds, the ordered alloys and interface energies are unchecked. So these values are this method's, and aren't known to be a real contact's.", "properties": {}}, "notes": ["with one cell, the barrier is that of the arrangement found, and another search could give a different one", "arsenic's chemical potential is against its layers as r²SCAN relaxed them, which lie much further apart than in grey arsenic", "every interface is clean and at 0 K; the search lets the outer 3 to 4 Å of each crystal mix, which for a reactive metal can take up most or all of the contact, as that may be only 11 Å thick", "the search is short and can miss the lowest arrangement, and the barriers have no image lowering or band bending", "the k-mesh is shifted to leave out the zone's centre, so states at a band's very edge aren't sampled; a negative barrier means that the Fermi level lies in the band, and its size is rough", "VASP supplied the band edges' small steps from the k-mesh to the true extrema, and the spin–orbit shift"], "caution": "Some of these results are doubtful; see the notes after them.", "electron_barrier_eV": 0.73, "hole_barrier_eV": 1.26, "hse06_band_gap_eV": 1.99, "interface_energy_J_per_m2": 0.61, "interface_energy_with_no_reservoir_J_per_m2": 1.38, "values_are": "means over the cells", "cells_without_a_result": 0, "barrier_standard_error_eV": 0.14, "barrier_standard_error_is": "from the 0.14 eV by which such a contact's cells usually scatter", "chemical_potentials_against_the_elements_eV": {"Al": -0.63, "As": -0.63, "Hf": -0.35, "Au": -0.69}, "cells": [{"contact_face": "(001)", "contact_strains_percent": [-1.7, -1.7], "area_angstrom2": 80.6, "formula": "Al40As48Au16Hf40", "electron_barrier_eV": 0.73, "hole_barrier_eV": 1.26, "interface_energy_J_per_m2": 0.61, "rough_electron_barriers_at_the_semiconductors_upper_and_lower_faces_from_the_field_in_its_middle_eV": [0.62, 0.85], "k_mesh": [4, 4, 1], "largest_force_eV_per_angstrom": 0.053, "relaxation_settled": true, "thickest_mixed_layer_angstrom": 1.0, "contact_atoms": 56, "contact_atoms_over_3.6_angstrom_from_the_semiconductors": 30, "structure_from_the_learned_potential": {"lattice_angstrom": [[4.014, 8.028, 0.0], [-8.028, 4.014, 0.0], [-2.386, 2.684, 38.813]], "species": ["Hf", "Hf", "Hf", "Hf", "Hf", "Hf", "Hf", "Hf", "As", "Hf", "Hf", "Hf", "Hf", "Hf", "Hf", "Hf", "As", "As", "As", "As", "As", "As", "Al", "Al", "Al", "Al", "Al", "As", "As", "As", "As", "As", "Al", "Al", "Al", "Al", "Al", "As", "As", "As", "As", "As", "Al", "Al", "Al", "Al", "Al", "As", "As", "As", "As", "As", "Al", "Al", "Al", "Al", "Al", "As", "As", "As", "As", "As", "Al", "Al", "Al", "Al", "Al", "As", "As", "As", "As", "As", "Al", "Al", "Al", "Al", "Al", "As", "As", "As", "As", "As", "Al", "Al", "Al", "Al", "Al", "As", "As", "As", "As", "As", "Al", "Al", "Al", "Al", "Al", "Hf", "As", "As", "As", "As", "As", "As", "Hf", "Hf", "Hf", "Hf", "Hf", "Hf", "Hf", "Hf", "Au", "Au", "Au", "Au", "Au", "Au", "Au", "Au", "Hf", "Hf", "Hf", "Hf", "Hf", "Hf", "Hf", "Hf", "Hf", "Hf", "Hf", "Hf", "Hf", "Hf", "Hf", "Hf", "Au", "Au", "Au", "Au", "Au", "Au", "Au", "Au"], "cartesian_positions_angstrom": [[0.292, 7.08, -15.553], [-0.754, 10.116, -15.508], [-1.693, 3.123, -15.532], [3.419, 8.068, -15.519], [-3.754, 9.089, -15.445], [-2.784, 6.182, -15.283], [1.354, 4.064, -15.235], [-5.716, 5.154, -15.142], [1.385, 9.085, -13.984], [-0.744, 5.122, -13.497], [-2.766, 10.92, -13.352], [2.165, 6.479, -13.211], [-1.07, 8.247, -13.03], [-3.61, 3.715, -13.203], [-0.096, 1.943, -13.127], [-4.631, 7.346, -13.033], [-5.772, 5.014, -12.206], [1.123, 4.103, -12.146], [-2.667, 6.057, -12.038], [-3.918, 9.58, -11.35], [0.368, 6.816, -11.193], [0.008, 10.039, -11.148], [-6.888, 5.962, -10.096], [-1.702, 1.941, -10.061], [-1.591, 6.083, -9.838], [2.26, 6.053, -9.77], [-2.001, 10.049, -9.804], [1.933, 3.908, -8.624], [-1.936, 3.991, -8.614], [-6.119, 4.103, -8.551], [2.081, 8.088, -8.432], [-2.013, 8.022, -8.438], [-4.018, 4.057, -7.218], [-4.083, 7.95, -7.127], [0.002, 4.017, -7.095], [0.024, 8.053, -7.059], [-8.003, 4.014, -6.999], [0.002, 10.095, -5.718], [-4.02, 5.984, -5.693], [-4.028, 9.978, -5.69], [0.006, 2.031, -5.647], [0.009, 6.024, -5.678], [2.007, 6.021, -4.257], [-2.007, 2.007, -4.257], [-2.007, 6.021, -4.257], [-2.007, 10.034, -4.257], [-6.021, 6.021, -4.257], [2.007, 8.028, -2.838], [-2.007, 4.014, -2.838], [-2.007, 8.028, -2.838], [-6.021, 4.014, -2.838], [2.007, 4.014, -2.838], [-4.014, 8.028, -1.419], [4.014, 8.028, -1.419], [0.0, 4.014, -1.419], [0.0, 8.028, -1.419], [-4.014, 4.014, -1.419], [-4.014, 10.034, 0.0], [0.0, 2.007, 0.0], [0.0, 6.021, 0.0], [-4.014, 2.007, 0.0], [-4.014, 6.021, 0.0], [-2.007, 6.021, 1.419], [-2.007, 10.034, 1.419], [-6.021, 6.021, 1.419], [2.007, 6.021, 1.419], [-2.007, 2.007, 1.419], [-2.007, 8.028, 2.838], [-6.021, 4.014, 2.838], [2.007, 4.014, 2.838], [2.007, 8.028, 2.838], [-2.007, 4.014, 2.838], [0.0, 4.014, 4.257], [0.0, 8.028, 4.257], [-4.014, 4.014, 4.257], [-4.014, 8.028, 4.257], [0.0, 0.0, 4.257], [0.015, 6.038, 5.707], [-4.018, 1.984, 5.695], [-3.973, 6.03, 5.648], [-4.036, 10.05, 5.676], [-0.012, 1.983, 5.722], [-2.04, 10.056, 7.071], [-5.961, 5.984, 7.056], [-1.998, 6.084, 7.099], [2.019, 6.02, 7.126], [-2.036, 1.998, 7.158], [-6.001, 7.995, 8.455], [-2.016, 4.081, 8.479], [-5.924, 3.982, 8.511], [-2.162, 8.108, 8.584], [1.957, 7.961, 8.675], [0.11, 0.845, 9.619], [-0.004, 3.361, 9.626], [-0.191, 8.366, 9.953], [-3.926, 4.005, 9.968], [-4.176, 7.816, 10.036], [2.015, 7.671, 11.61], [-3.391, 2.194, 11.593], [-4.071, 5.846, 11.608], [-4.939, 9.192, 11.926], [-0.709, 7.002, 11.979], [-7.415, 4.457, 12.013], [-0.13, 3.766, 12.02], [-6.057, 6.678, 13.341], [-5.082, 3.772, 13.361], [-2.14, 4.917, 13.379], [-3.06, 7.797, 13.433], [-1.154, 1.876, 13.61], [0.925, 5.636, 13.673], [-0.118, 8.853, 13.807], [-4.027, 10.747, 13.882], [-4.107, 5.787, 15.399], [-3.112, 2.942, 15.417], [-7.04, 4.868, 15.503], [-5.109, 8.644, 15.526], [-1.128, 6.726, 15.525], [-2.042, 9.814, 15.577], [1.906, 7.778, 15.47], [-0.095, 3.751, 15.597], [-3.085, 7.78, 17.424], [-2.108, 4.775, 17.452], [0.94, 5.803, 17.445], [-6.092, 6.767, 17.463], [-5.086, 3.788, 17.459], [-0.049, 8.801, 17.476], [-1.107, 1.741, 17.44], [-4.105, 10.807, 17.472], [-5.095, 8.78, 19.524], [-4.085, 5.8, 19.542], [-1.089, 6.783, 19.514], [-0.074, 3.78, 19.493], [-7.1, 4.783, 19.525], [-2.093, 9.784, 19.505], [-3.078, 2.775, 19.535], [1.931, 7.781, 19.559], [0.894, 5.752, 21.477], [-6.148, 6.878, 21.526], [-3.091, 7.783, 21.464], [-1.989, 4.801, 21.499], [-1.037, 1.805, 21.395], [-4.135, 10.756, 21.467], [-5.082, 3.773, 21.353], [-0.091, 8.733, 21.452]]}, "structure_relaxed_in_r2scan": {"lattice_angstrom": [[4.014, 8.028, 0.0], [-8.028, 4.014, 0.0], [-2.362, 2.662, 38.792]], "species": ["Hf", "Hf", "Hf", "Hf", "Hf", "Hf", "Hf", "Hf", "As", "Hf", "Hf", "Hf", "Hf", "Hf", "Hf", "Hf", "As", "As", "As", "As", "As", "As", "Al", "Al", "Al", "Al", "Al", "As", "As", "As", "As", "As", "Al", "Al", "Al", "Al", "Al", "As", "As", "As", "As", "As", "Al", "Al", "Al", "Al", "Al", "As", "As", "As", "As", "As", "Al", "Al", "Al", "Al", "Al", "As", "As", "As", "As", "As", "Al", "Al", "Al", "Al", "Al", "As", "As", "As", "As", "As", "Al", "Al", "Al", "Al", "Al", "As", "As", "As", "As", "As", "Al", "Al", "Al", "Al", "Al", "As", "As", "As", "As", "As", "Al", "Al", "Al", "Al", "Al", "Hf", "As", "As", "As", "As", "As", "As", "Hf", "Hf", "Hf", "Hf", "Hf", "Hf", "Hf", "Hf", "Au", "Au", "Au", "Au", "Au", "Au", "Au", "Au", "Hf", "Hf", "Hf", "Hf", "Hf", "Hf", "Hf", "Hf", "Hf", "Hf", "Hf", "Hf", "Hf", "Hf", "Hf", "Hf", "Au", "Au", "Au", "Au", "Au", "Au", "Au", "Au"], "cartesian_positions_angstrom": [[0.284, 7.132, -15.598], [-0.786, 10.151, -15.512], [-1.734, 3.116, -15.528], [3.395, 8.104, -15.533], [-3.766, 9.093, -15.408], [-2.812, 6.188, -15.301], [1.343, 4.064, -15.268], [-5.722, 5.187, -15.161], [1.354, 9.092, -13.974], [-0.733, 5.155, -13.54], [-2.801, 10.981, -13.341], [2.142, 6.509, -13.25], [-1.109, 8.239, -13.057], [-3.633, 3.743, -13.187], [-0.114, 1.954, -13.159], [-4.643, 7.364, -12.998], [-5.781, 5.046, -12.163], [1.072, 4.137, -12.106], [-2.655, 6.031, -12.028], [-3.887, 9.582, -11.354], [0.374, 6.81, -11.19], [0.049, 10.025, -11.148], [-6.897, 5.98, -10.108], [-1.7, 1.947, -10.028], [-1.607, 6.072, -9.826], [2.253, 6.03, -9.798], [-1.955, 10.065, -9.813], [1.951, 3.9, -8.612], [-1.95, 3.994, -8.578], [-6.116, 4.115, -8.549], [2.093, 8.061, -8.427], [-2.009, 8.033, -8.438], [-4.027, 4.055, -7.203], [-4.073, 7.951, -7.116], [0.008, 4.021, -7.093], [0.033, 8.044, -7.066], [-7.993, 4.002, -6.996], [0.003, 10.086, -5.708], [-4.017, 5.984, -5.677], [-4.022, 9.973, -5.674], [0.007, 2.029, -5.644], [0.008, 6.024, -5.667], [2.007, 6.021, -4.257], [-2.007, 2.007, -4.257], [-2.007, 6.021, -4.257], [-2.007, 10.034, -4.257], [-6.021, 6.021, -4.257], [2.007, 8.028, -2.838], [-2.007, 4.014, -2.838], [-2.007, 8.028, -2.838], [-6.021, 4.014, -2.838], [2.007, 4.014, -2.838], [-4.014, 8.028, -1.419], [4.014, 8.028, -1.419], [0.0, 4.014, -1.419], [0.0, 8.028, -1.419], [-4.014, 4.014, -1.419], [-4.014, 10.034, 0.0], [0.0, 2.007, 0.0], [0.0, 6.021, 0.0], [-4.014, 2.007, 0.0], [-4.014, 6.021, 0.0], [-2.007, 6.021, 1.419], [-2.007, 10.034, 1.419], [-6.021, 6.021, 1.419], [2.007, 6.021, 1.419], [-2.007, 2.007, 1.419], [-2.007, 8.028, 2.838], [-6.021, 4.014, 2.838], [2.007, 4.014, 2.838], [2.007, 8.028, 2.838], [-2.007, 4.014, 2.838], [0.0, 4.014, 4.257], [0.0, 8.028, 4.257], [-4.014, 4.014, 4.257], [-4.014, 8.028, 4.257], [0.0, 0.0, 4.257], [0.016, 6.032, 5.694], [-4.017, 1.986, 5.688], [-3.981, 6.029, 5.65], [-4.041, 10.044, 5.672], [-0.018, 1.988, 5.714], [-2.041, 10.041, 7.064], [-5.972, 5.985, 7.067], [-1.995, 6.068, 7.094], [2.012, 6.003, 7.134], [-2.041, 1.986, 7.17], [-6.004, 7.989, 8.478], [-2.025, 4.072, 8.477], [-5.943, 3.973, 8.495], [-2.146, 8.086, 8.559], [1.929, 7.945, 8.667], [0.075, 0.772, 9.624], [-0.023, 3.315, 9.634], [-0.193, 8.331, 9.96], [-3.948, 3.984, 9.955], [-4.141, 7.832, 10.035], [1.97, 7.7, 11.728], [-3.434, 2.168, 11.539], [-4.065, 5.853, 11.533], [-4.92, 9.235, 11.907], [-0.742, 7.046, 12.05], [-7.412, 4.453, 12.021], [-0.15, 3.729, 12.051], [-6.011, 6.677, 13.286], [-5.102, 3.799, 13.317], [-2.158, 4.962, 13.332], [-3.046, 7.824, 13.399], [-1.1, 1.907, 13.713], [0.905, 5.573, 13.682], [-0.101, 8.947, 13.83], [-4.008, 10.724, 13.898], [-4.112, 5.823, 15.327], [-3.118, 3.031, 15.34], [-7.002, 4.85, 15.463], [-5.112, 8.679, 15.562], [-1.137, 6.76, 15.523], [-2.018, 9.837, 15.599], [1.884, 7.732, 15.339], [-0.066, 3.767, 15.674], [-3.074, 7.785, 17.364], [-2.116, 4.782, 17.414], [0.946, 5.826, 17.402], [-6.077, 6.747, 17.405], [-5.068, 3.785, 17.464], [-0.032, 8.811, 17.436], [-1.115, 1.733, 17.38], [-4.101, 10.828, 17.423], [-5.081, 8.775, 19.484], [-4.072, 5.82, 19.539], [-1.092, 6.796, 19.498], [-0.067, 3.78, 19.461], [-7.107, 4.793, 19.517], [-2.098, 9.765, 19.503], [-3.065, 2.77, 19.548], [1.941, 7.792, 19.552], [0.907, 5.752, 21.404], [-6.153, 6.909, 21.47], [-3.096, 7.769, 21.518], [-1.964, 4.815, 21.428], [-1.006, 1.859, 21.398], [-4.17, 10.725, 21.435], [-5.096, 3.786, 21.261], [-0.071, 8.682, 21.447]]}}], "notes_on_the_results": {"notes": ["in cell 1 the two interfaces together are rich in the semiconductor's anions, as the search could choose among a face's endings and add atoms; a real contact with fewer to draw on could have another barrier", "the search could add or remove atoms at the chemical potentials given, as if from a reservoir, and the interface energy includes what that gained; had the two crystals been their only source, with pure elements left over, the same cells would give 1.38 J/m², or less if those elements reacted in turn"]}, "run_times": ["structure search with the learned potential PET-MAD (144 atoms): 867 s on 16 vCPUs (AMD EPYC).", "r²SCAN relaxation in our DFT code (144 atoms): 304 s on 16 vCPUs (AMD EPYC).", "r²SCAN single point in our DFT code (144 atoms): 1,127 s on 16 vCPUs (AMD EPYC)."]}